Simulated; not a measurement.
{"formula": "Ba2Ag5GaAl4", "space_group": "Amm2", "property": "electric field gradients and quadrupole couplings", "method": {"name": "r²SCAN", "program": "dft", "known_error": "In our tests on 74 crystals, 83 quadrupole couplings of various elements lay typically 10% from the measured ones, and within 25% four times in five, though small ones can be far off."}, "notes": ["The gradients are for atoms at rest. Vzz is the tensor's principal value of largest size. A coupling is the size of eQVzz/h, for the isotope's tabulated quadrupole moment Q (Stone, IAEA, INDC(NDS)-0833, 2021). A site's number counts its element's sites in the structure's order."], "caution": "Some of these results are doubtful; see the notes after them.", "values": {"sites": {"Ba1": {"Vzz_1e21_V_per_m2": 6.88, "asymmetry": 0.85, "isotope": "137Ba", "quadrupole_coupling_size_MHz": 39.2, "highest_NQR_line_MHz": 21.9}, "Ba2": {"Vzz_1e21_V_per_m2": -7.45, "asymmetry": 0.4, "isotope": "137Ba", "quadrupole_coupling_size_MHz": 42.5, "highest_NQR_line_MHz": 21.8}, "Ag1": {"Vzz_1e21_V_per_m2": 6.26, "asymmetry": 0.95}, "Ag2": {"Vzz_1e21_V_per_m2": 10.7, "asymmetry": 0.41}, "Ag3": {"Vzz_1e21_V_per_m2": 7.07, "asymmetry": 0.54}, "Ga": {"Vzz_1e21_V_per_m2": 3.51, "asymmetry": 0.06, "isotope": "69Ga", "quadrupole_coupling_size_MHz": 14.5, "highest_NQR_line_MHz": 7.26}, "Al": {"Vzz_1e21_V_per_m2": -1.14, "asymmetry": 0.77, "Vzz_axis": "at 24° to its shortest bond (to Ag)", "isotope": "27Al", "quadrupole_coupling_size_MHz": 4.04, "highest_NQR_line_MHz": 1.11}}}, "structure": {"cell": {"a": 5.516, "b": 11.051, "c": 8.701}, "sites": [["Ba", "2a", 0, 0, 0], ["Ba", "2b", 0.5, 0, 0.3502], ["Ag", "2a", 0, 0, 0.6039], ["Ag", "4d", 0, 0.2007, 0.3914], ["Ag", "4e", 0.5, 0.1942, 0.9429], ["Ga", "2b", 0.5, 0, 0.7534], ["Al", "8f", 0.2503, 0.2026, 0.6651]], "relaxed_in": "r²SCAN", "starting_structure": "a calculated one, made by putting other elements into a structure from the Materials Project or the Crystallography Open Database and relaxing it with the learned potential PET-OMat"}, "ground_state": {"method": "r²SCAN", "program": "dft", "energy_above_hull_meV_per_atom": 0, "magnetic_order": "none"}, "notes_on_the_results": {"notes": ["By Löwdin's projections, Al's p orbital along the axis of Vzz holds 0.94 electrons, and the two across it 0.81 each on average. These counts move charge from anions to cations, so they compare only between sites with like neighbours, and to about 0.03 electron. In our tests an imbalance of under 0.2 electron followed the gradient poorly.", "At Ba1, Ba2, Ag1, Ag2, Ag3 and Ga, a coarser mesh of k-points may change the gradient by up to a quarter, or by 0.04 × 10²¹ V/m² where it is small.", "Where the asymmetry is near 1, Vzz's sign and axis say little."]}, "run_times": {"this_property": ["r²SCAN single point with electric field gradients, 2 runs (12 atoms): 17 s (336 k-points) and 30 s (720 k-points) on 16 vCPUs (AMD EPYC).", "r²SCAN single point (12 atoms, 336 k-points): 22 s on 16 vCPUs (AMD EPYC).", "Together these used 18 vCPU-minutes."]}}